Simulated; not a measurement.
{"formula": "K3O", "space_group": "R-3", "property": "relaxed structure and formation energy", "method": {"name": "r²SCAN+rVV10", "program": "dft", "known_error": "On layered crystals in our tests, it missed measured formation enthalpies by 0.08 eV per atom and volumes by 1.9% on average. Its competing phases and elements may have used any of our builds. Put on one zero, their energies agreed within 0.13 meV per atom in nine of ten, but about one magnetic run in fifty ended in another state."}, "notes": ["A learned potential took the relaxation's first steps, and DFT finished it. No distortion of lower symmetry was looked for, except any that an order of spins or orbitals brings, so the crystal may be unstable against one.", "The formation energy is relative to bcc K and O₂ molecules.", "r²SCAN+rVV10 can choose the wrong magnetic order, or give one to a crystal that really has none."], "structure": {"cell": {"a": 7.069, "c": 21.985}, "sites": [["K", "18f", 0.0043, 0.3941, 0.4347], ["O", "6c", 0, 0, 0.1647]], "relaxed_in": "r²SCAN+rVV10", "before_relaxation": {"source": "a calculated one from the Open Quantum Materials Database", "space_group": "P-1", "cell": {"a": 7.026, "b": 7.032, "c": 7.575, "alpha": 98.73, "beta": 101.09, "gamma": 119.63}, "sites": [["K", "2i", 0.0403, 0.4295, 0.2983], ["K", "2i", 0.1915, 0.1855, 0.7084], ["K", "2i", 0.4229, 0.0476, 0.2991], ["O", "2i", 0.1674, 0.8328, 0.5005]]}}, "values": {"formation_energy_eV_per_atom": -0.897, "cohesive_energy_eV_per_atom": 2.3, "band_gap_eV": 0.15, "gap_is_direct": false, "least_direct_gap_eV": 0.52, "density_g_per_cm3": 1.4, "volume_Å3_per_atom": 39.64, "magnetic_order": "antiferromagnetic", "kind_of_order_is_decided_in_this_method": true, "net_moment_μB_per_formula_unit": 0.0, "dimensions_of_bonding": 2, "is_polar": false, "nearest_neighbours_Å": {"K–O": 2.61}, "neighbours": {"K": "2 O at 2.61 Å (103° apart)", "O": "6 K at 2.61 Å [OK₆ octahedron, angles 77 to 100°]"}, "shortest_distances_of_other_pairs_Å": {"K–K": 3.25}, "energy_above_hull_meV_per_atom": null}, "notes_on_the_results": {"notes": ["The energy above the hull has no value, since the competing phases weren't searched for spins that no one atom holds, which could lower them too. Nor were the elements, so the formation energy may be too low. The crystal's state without spin lies at least 24 meV per atom above the hull, by our list of measured and predicted phases in the same method, and perhaps much more.", "The crystal's relaxation began in space group P-1 with 8 atoms in the primitive cell, and ended within 0.03 Å of the higher symmetry of space group R-3.", "The strongest bonds, judged by their lengths, form layers, and the shortest contact between those is K–K at 4.97 Å.", "The spin density's absolute value adds up to 0.44 μB per formula unit, and the moments within atomic spheres, without their signs, to 0.01. Before it's relaxed, this state lies 8.0 meV per atom below the one without spin. DFT often gives a crystal a spread spin that the real one lacks, so that spin, and any gap that it opens, may not be real.", "The band gap is indirect, from a point near k = (0.68, −0.38, 0.37) to the zone-boundary point k = (0, 0, 1.5). The least direct gap lies at the zone-boundary point k = (0.5, 0, 0.5). Here k is in the reciprocal axes of the conventional cell."]}, "run_times": {"relaxation_and_ground_state": ["The learned potential PET-MAD, first guess at the structure, which DFT may not use (8 atoms): 12 s on 4 vCPUs (AMD EPYC).", "r²SCAN+rVV10 single point, 3 runs (8 atoms): from 6 s (100 k-points, light settings) to 12 s (48 k-points, spin-polarised) on 16 vCPUs (Intel Xeon), summing to 26 s.", "r²SCAN+rVV10 relaxation, 3 runs (8 atoms): from 14 s (144 k-points, 5 steps) to 35 s (150 k-points, 7 steps) on 16 vCPUs (Intel Xeon), summing to 78 s.", "r²SCAN+rVV10 single point, 21 runs: from 18 s (8 atoms, 4×4×4 k-mesh, light settings) to 3.6 min (16 atoms, 32 k-points, spin-polarised, light settings) on 4 vCPUs (Intel Xeon), summing to 35 min.", "r²SCAN+rVV10 relaxation (8 atoms, 294 k-points, spin-polarised, 17 steps): 8.1 min on 16 vCPUs (Intel Xeon).", "r²SCAN+rVV10 single point with band energies (8 atoms, 294 k-points, bands at 251 k-points, spin-polarised): 95 s on 16 vCPUs (Intel Xeon).", "r²SCAN+rVV10 single point with band energies, 2 runs (8 atoms, 294 k-points, spin-polarised): 3.8 min (bands at 83 k-points) and 5.0 min (bands at 30 k-points) on 4 vCPUs (Intel Xeon).", "Together these used 6.0 vCPU-hours."]}}